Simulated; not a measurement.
{"formula": "PrCr2Si2C", "space_group": "P4/mmm", "property": "Bader charges", "method": {"name": "r²SCAN, with Bader's analysis of the density", "program": "our DFT code", "known_error": "In our tests on ten compounds of lanthanides with 4f in the core, our DFT code's charge on the lanthanide was 0.03 to 0.08 e higher than VASP's, and no other element's differed by more."}, "notes": ["A Bader charge is not an oxidation state: in a salt it's usually smaller, and in an alloy it also counts how the atoms share the space.", "Our own script averages the atoms' charges, and gives any maximum of the density on a bond between two like atoms of a non-metal or metalloid to those atoms.", "Electrons between the atoms, as in an electride, count as an atom's unless the density has a maximum there.", "The remaining notes are on the crystal's structure and ground state.", "Pr is calculated as trivalent, with its 4f electrons held in the core, so their moment and levels are left out. Its PAW file is pslibrary's, regenerated with an added f projector that was set by agreement with VASP.", "r²SCAN puts the magnetic metals Cr, Fe and Co too low in energy beside many of their compounds, so one that has been made can seem unstable, most of all where that element is among its competing phases.", "r²SCAN can give a metal moments that are too large, or that the real one lacks, and can choose the wrong order."], "structure": {"cell": {"a": 3.997, "c": 5.521}, "sites": [["Pr", "1a", 0, 0, 0], ["Cr", "2e", 0, 0.5, 0.5], ["Si", "2h", 0.5, 0.5, 0.2259], ["C", "1b", 0, 0, 0.5]], "relaxed_in": "r²SCAN", "starting_structure": "a calculated one from the Materials Project"}, "values": {"mean_charges_e": {"Pr": 1.53, "Cr": 0.79, "Si": -0.83, "C": -1.46}, "mean_basin_volumes_Å3": {"Pr": 18.5, "Cr": 10.4, "Si": 18.8, "C": 11.4}}, "ground_state": {"method": "r²SCAN", "program": "our DFT code", "energy_above_hull_meV_per_atom": 34, "magnetic_order_without_4f_moments": "antiferromagnetic"}, "run_times": {"this_property": ["Our DFT code, r²SCAN single point with Bader charges (12 atoms, 486 k-points, spin-polarised): 26 s on 16 vCPUs (AMD EPYC)."]}}